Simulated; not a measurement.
{"formula": "Mg3Pd2Zn4", "space_group": "C2/m", "property": "optical response and colour of a metal", "method": {"name": "r²SCAN", "program": "dft", "known_error": "In our tests on 21 metals, its reflectance near 633 nm missed the measured one by 4 percentage points in the median, but by 19 to 28 in copper, TiN and AuAl₂, and in an earlier test by 38 in VN."}, "notes": ["The spectrum is that of independent particles, without local fields or spin–orbit coupling. The free electrons' damping isn't calculated, but taken as 0.1 eV. The transitions between bands are smeared by 0.1 eV, and their lifetimes, which would smooth peaks and dips, are left out.", "A reflectance is a flat surface's at normal incidence, and the colour is that of its mirror reflection in daylight. They and ε are means over polarisations. The film is free-standing and has that mean ε, and the sunlight is AM1.5G. The sphere is far smaller than the wavelength, and a value for a range is a mean over photon energy.", "The lowest plasmon is taken as the first energy at which ε₁ rises through zero with an ε₂ under 2, or under 5 if that zero is sharp. The strongest peak of energy loss can lie far higher. Over 8 eV ε₁ often grazes zero, so the plasmon can be many eV wide, and another zero could have counted. Its energy hasn't been tested against measurement."], "values": {"unscreened_plasma_energy_of_free_electrons_eV": 6.21, "least_unscreened_plasma_energy_over_polarisations_eV": 4.65, "polarisation_of_plasmon_and_onset": "in the direction in which the crystal conducts best", "lowest_plasmon_eV": 12.41, "interband_onset_eV": null, "reflectance_percent": {"450 nm": 60, "550 nm": 70, "633 nm": 73, "650 nm": 74}, "permittivity_at_633_nm": {"ε1": -15, "ε2": 17}, "interband_ε2": {"0.5 eV": 69, "0.75 eV": 43, "1 eV": 38, "1.25 eV": 35, "1.5 eV": 29, "2 eV": 16, "3 eV": 10, "5 eV": 3.8}, "plasmonic_quality_−ε1/ε2_at_633_nm": 0.89, "colour_CIELAB": {"L*": 87, "a*": -1, "b*": 7, "C*": 7}, "sunlight_absorbed_by_an_opaque_piece_percent": 26, "daylight_through_a_10_nm_film_percent": 26, "width_of_hyperbolic_range_eV": 0.0, "absorption_of_a_small_sphere_in_water_um2_per_um3": {"400 to 700 nm": 18, "700 to 1350 nm": 2.9}, "mean_interband_ε2_from_800_to_2500_nm": 40}, "structure": {"cell": {"a": 9.547, "b": 4.4, "c": 7.201, "beta": 105.61}, "sites": [["Mg", "2a", 0, 0, 0], ["Mg", "4i", 0.451, 0, 0.6773], ["Pd", "4i", 0.2426, 0, 0.284], ["Zn", "4i", 0.1335, 0, 0.585], ["Zn", "4i", 0.2982, 0, 0.9484]], "relaxed_in": "r²SCAN", "starting_structure": "a calculated one from the Alexandria database"}, "ground_state": {"method": "r²SCAN", "program": "dft", "energy_above_hull_meV_per_atom": 56, "magnetic_order": "none"}, "notes_on_the_results": {"notes": ["The free electrons' plasma energy is 6.21 eV (7.4 along b, 6.3 at 34° from c and 4.7 at 18° from a). The plasmon is given for light polarised in the direction in which the crystal conducts best. With the transitions between bands, the lowest plasmon lies at 12.41 eV, where that polarisation's ε₁ rises through zero and ε₂, with the free electrons' part, is 0.94.", "For light polarised in the direction in which the crystal conducts best, the ε₂ of the transitions between bands is already over 1 at 0.3 eV, the lowest energy that is looked at, so no onset is given. A clear window, in which it stays under 1 just above the plasmon, is looked for only where the plasmon lies under 5 eV.", "At 633 nm, depending on the polarisation, the reflectance runs from 70 to 76%, a contrast of 7 points by the unrounded values.", "The absorption of a small sphere of it in water has no strong, clear peak between 0.5 and 5 eV, but rises to 140 μm² per μm³ by 5 eV. The sphere's plasmon needs ε₁ near −3.5 and a small ε₂.", "From 0.83 eV to 1.14 eV, ε₁ is negative for one polarisation and positive for another. But to count as hyperbolic it has to be larger in size than ε₂ in both, and no such range is 0.05 eV wide. Within that stretch it comes nearest at 0.96 eV, where ε is −61 + 37i along b and 5.8 + 54i at 36° from a."]}, "run_times": {"this_property": ["r²SCAN single point with independent-particle optics (9 atoms, 400 k-points, 200-point k-mesh for the optics, 113 bands, k·p interpolation between the k-points): 3.4 min on 4 vCPUs (Intel Xeon)."]}}